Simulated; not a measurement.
{"formula": "Au4Zn3", "space_group": "I4/mmm", "property": "electric field gradients and quadrupole couplings", "method": {"name": "r²SCAN", "program": "dft", "known_error": "These runs use's own PAW data, which differ from the ground state's."}, "notes": ["The gradients are for atoms at rest. Vzz is the tensor's principal value of largest size. A coupling is the size of eQVzz/h, for the isotope's tabulated quadrupole moment Q (Stone, IAEA, INDC(NDS)-0833, 2021). A site's number counts its element's sites in the structure's order.", "Spin–orbit coupling is left out, which can move the gradients at and beside Au. In our tests it moved some heavy elements' by next to nothing, and Bi's in Bi₂Se₃ by over half."], "caution": "Some of these results are doubtful; see the notes after them.", "structure": {"cell": {"a": 3.398, "c": 19.732}, "sites": [["Au", "4e", 0, 0, 0.1547], ["Au", "4e", 0, 0, 0.4302], ["Zn", "2a", 0, 0, 0], ["Zn", "4e", 0, 0, 0.2884]], "relaxed_in": "r²SCAN", "starting_structure": "a calculated one from the Alexandria database"}, "values": {"sites": {"Au1": {"Vzz_1e21_V_per_m2": -7.71, "asymmetry": 0.0, "Vzz_axis": "along c (towards a neighbouring Zn)", "isotope": "197Au", "quadrupole_coupling_size_MHz": 102, "highest_NQR_line_MHz": 51.0}, "Au2": {"Vzz_1e21_V_per_m2": -14.1, "asymmetry": 0.0, "Vzz_axis": "along c (along its bonds to Au and Zn)", "isotope": "197Au", "quadrupole_coupling_size_MHz": 187, "highest_NQR_line_MHz": 93.4}, "Zn1": {"Vzz_1e21_V_per_m2": 0.58, "asymmetry": 0.0, "isotope": "67Zn", "quadrupole_coupling_size_MHz": 1.7, "highest_NQR_line_MHz": 0.509}, "Zn2": {"Vzz_1e21_V_per_m2": -3.05, "asymmetry": 0.0, "isotope": "67Zn", "quadrupole_coupling_size_MHz": 9.0, "highest_NQR_line_MHz": 2.7}}}, "ground_state": {"method": "r²SCAN", "program": "dft", "energy_above_hull_meV_per_atom": 40, "magnetic_order": "none"}, "notes_on_the_results": {"notes": ["By Löwdin's projections in the DFT code, Au1's d orbitals hold 9.78 electrons, and dxy + dx²−y² − (dxz + dyz)/2 − dz² is +0.01, with z along the axis of Vzz; Au2's d orbitals hold 9.79 electrons, and dxy + dx²−y² − (dxz + dyz)/2 − dz² is +0.02, with z along the axis of Vzz. These counts move charge from anions to cations, so they compare only between sites with like neighbours, and to about 0.03 electron. A positive imbalance makes Vzz more positive, but uneven p orbitals, which aren't counted, often outweigh it.", "The gradient at Au1 and Au2 is less sure than the known error says. Those of linear gold(I) were 11 to 38% too small, and those of square-planar gold(III) up to 1.9 mm/s off, most of all where the measured one is near zero.", "At Zn1 and Zn2, a coarser mesh of k-points may change the gradient by up to a quarter, or by 0.04 × 10²¹ V/m² where it is small.", "The remaining notes are on the crystal's structure and ground state.", "Another structure of this formula, one from Alexandria in space group R-3, lies 25 meV per atom below the crystal."]}, "run_times": {"this_property": ["r²SCAN single point with electric field gradients (7 atoms, 3,456 k-points): 72 s on 4 vCPUs (Intel Xeon).", "r²SCAN single point with electric field gradients on a coarser k-mesh as a check (7 atoms, 1,600 k-points): 53 s on 4 vCPUs (Intel Xeon).", "r²SCAN single point (7 atoms, 1,125 k-points): 18 s on 4 vCPUs (Intel Xeon).", "Together these used 9.5 vCPU-minutes."]}}